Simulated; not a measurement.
{"formula": "Tl2Fe3S4", "space_group": "Ibam", "property": "a calculation that gave no result", "of": {"calculation": "the phonons' Boltzmann equation", "settings": {"functional": "r2SCAN", "temperature": 300, "grain": 100}}, "method": {"name": "the phonons' Boltzmann equation, for the crystal as relaxed in r²SCAN", "program": "dft"}, "notes": ["The remaining notes are on the crystal's structure and ground state.", "r²SCAN's large moments can open a gap in a chalcogenide or pnictide of Fe, Co or Ni that is really a metal, as FeSe is, though a real gap may also be over twice as wide.", "r²SCAN can choose the wrong magnetic order, or give one to a crystal that really has none."], "caution": "Some of these results are doubtful; see the notes after them.", "structure": {"cell": {"a": 5.397, "b": 10.543, "c": 13.666}, "sites": [["Tl", "8j", 0.237, 0.3759, 0], ["Fe", "4a", 0, 0, 0.25], ["Fe", "8g", 0, 0.2584, 0.25], ["S", "16k", 0.2389, 0.1285, 0.1487]], "relaxed_in": "r²SCAN", "starting_structure": "a measured one from the Crystallography Open Database"}, "ground_state": {"method": "r²SCAN", "program": "dft", "energy_above_hull_meV_per_atom": 0, "magnetic_order": "antiferromagnetic"}, "notes_on_the_results": {"notes": ["The conductivity isn't settled, since the fitted force constants miss the harmonic forces by 93.0%, where the limit is 15%. That is a failure of the fit, which in a magnet or a metal can come of the electrons changing their state as the atoms move.", "The remaining notes are on the crystal's structure and ground state.", "In its magnetic order, a distortion strains the crystal by up to 0.4% and shifts atoms by up to 0.09 Å, which is averaged out in the structure that is given.", "The ground state's band edges weren't searched for again with spin–orbit coupling, so its gap with that may be too wide."]}, "run_times": {"this_calculation": ["Drawing of randomly displaced supercells: 2 s on 4 vCPUs (AMD EPYC).", "r²SCAN single point, 42 runs (spin-polarised): from 1.9 min (108 atoms, 2×2×2 k-mesh) to 10 min (180 atoms, 12 k-points) on 16 vCPUs (AMD EPYC), summing to 3.6 h.", "r²SCAN single point, 2 runs (180 atoms, 18 k-points, spin-polarised): 9.1 to 12 min each on 32 vCPUs (Intel Xeon).", "PBEsol+U single point, 2 runs (36 atoms, spin-polarised): 18 s (18 k-points) and 45 s (96 k-points) on 16 vCPUs (AMD EPYC).", "PBEsol+U relaxation, 2 runs (36 atoms, spin-polarised): 45 s (60 k-points, 2 steps) and 2.5 min (36 k-points, 16 steps) on 16 vCPUs (AMD EPYC).", "PBEsol+U single point with band energies, 2 runs (36 atoms, 60 k-points, spin-polarised): 61 s (bands at 44 k-points) and 2.5 min (bands at 132 k-points) on 16 vCPUs (AMD EPYC).", "PBEsol+U DFPT permittivity and Born charges with their ground state, with its SCF unconverged (36 atoms, 60 k-points, spin-polarised): 3.9 h on 32 vCPUs (Intel Xeon).", "PBEsol+U DFPT permittivity and Born charges with their ground state (36 atoms, 60 k-points, 144-point k-mesh for the field's response in a reduced basis, spin-polarised): 4.2 h on 32 vCPUs (Intel Xeon).", "phono3py, harmonic phonons, after a fit of force constants to given forces (18 atoms, 330 q-points): 66 s on 16 vCPUs (Intel Xeon).", "Together these used 330 vCPU-hours."]}}